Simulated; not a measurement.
{"series": "Ions by the loss of Me from GaMe(NH2)ₙ, in the gas", "what_changes": "the number of NH2 ligands, n", "about": "These values are gathered from the members' own records, and the series may have further members that aren't given here. A pair of members is compared in the methods that have both. The methods disagree on it if two put it in opposite orders, each by more than any stated margin, and it's otherwise too close to tell if one is within that margin. Signs are counted likewise. A percentage is null where the mean size is within the margin. Agreement between methods doesn't show that they're right.", "quantities": [{"quantity": "the threshold at 0 K of dissociative attachment, with the electron on what is lost, in eV", "methods_and_checks": ["A threshold is the least energy that an electron has to bring for the parts at rest, with no barrier or resonance calculated, and a negative one means that the step gives out energy. Single points in PySCF, in a triple-zeta basis with diffuse functions (quadruple zeta for CCSD(T)), on ωB97X-D3(BJ) structures, with a shared spin–orbit shift and, unless the value is vertical, zero-point energy. A member may never have been made. Each ion has the lowest form that any start reached. Other isomers weren't searched for, and may lie lower. Thresholds of attachment aren't checked against measurements."], "members": [{"member": "e⁻ + GaMe → Ga + CH3⁻", "ωB97M-V": 2.62, "PBE0-D3(BJ)": 2.68, "r²SCAN-D4": 2.62, "B2GP-PLYP-D3(BJ)": 2.68, "CCSD(T)": 2.61}, {"member": "e⁻ + GaMe(NH2) → Ga(NH2) + CH3⁻", "ωB97M-V": 1.01, "PBE0-D3(BJ)": 1.22, "r²SCAN-D4": 1.24, "B2GP-PLYP-D3(BJ)": 1.13, "CCSD(T)": 1.02}, {"member": "e⁻ + GaMe(NH2)2 → Ga(NH2)2 + CH3⁻", "ωB97M-V": 3.32, "PBE0-D3(BJ)": 3.33, "r²SCAN-D4": 3.21, "B2GP-PLYP-D3(BJ)": 3.37, "CCSD(T)": 3.34}], "agreement": {"margin": 0.05, "all methods": {"on_each_member's_sign": {"agree": 3, "disagree": 0}, "on_each_pair's_order": {"agree": 3, "disagree": 0}}, "PBE0-D3(BJ) against ωB97M-V": {"on_each_member's_sign": {"agree": 3, "disagree": 0}, "on_each_pair's_order": {"agree": 3, "disagree": 0}, "mean_difference": 0.0933, "mean_absolute_difference_as_percent_of_the_mean_size": 4.0, "mean_absolute_difference_in_changes_between_members_as_percent_of_their_mean_size": 8.7}, "r²SCAN-D4 against ωB97M-V": {"on_each_member's_sign": {"agree": 3, "disagree": 0}, "on_each_pair's_order": {"agree": 3, "disagree": 0}, "mean_difference": 0.04, "mean_absolute_difference_as_percent_of_the_mean_size": 4.9, "mean_absolute_difference_in_changes_between_members_as_percent_of_their_mean_size": 14.7}, "B2GP-PLYP-D3(BJ) against ωB97M-V": {"on_each_member's_sign": {"agree": 3, "disagree": 0}, "on_each_pair's_order": {"agree": 3, "disagree": 0}, "mean_difference": 0.0767, "mean_absolute_difference_as_percent_of_the_mean_size": 3.3, "mean_absolute_difference_in_changes_between_members_as_percent_of_their_mean_size": 3.0}, "CCSD(T) against ωB97M-V": {"on_each_member's_sign": {"agree": 3, "disagree": 0}, "on_each_pair's_order": {"agree": 3, "disagree": 0}, "mean_difference": 0.00667, "mean_absolute_difference_as_percent_of_the_mean_size": 0.6, "mean_absolute_difference_in_changes_between_members_as_percent_of_their_mean_size": 1.3}}}, {"quantity": "the threshold at 0 K of dissociative ionisation, in eV", "methods_and_checks": ["A threshold is the least energy that an electron has to bring for the parts at rest, with no barrier or resonance calculated, and a negative one means that the step gives out energy. Single points in PySCF, in a triple-zeta basis with diffuse functions (quadruple zeta for CCSD(T)), on ωB97X-D3(BJ) structures, with a shared spin–orbit shift and, unless the value is vertical, zero-point energy. A member may never have been made. Each ion has the lowest form that any start reached. Other isomers weren't searched for, and may lie lower. The check that follows covers only the members that are marked as within it. On 16 measured thresholds of dissociative ionisation (of halomethanes, three hydrides and three carbonyls), ωB97M-V is off by a mean of 0.25 eV (2.1%), which passes the limit of 3% that was set beforehand, as do its trends."], "members": [{"member": "e⁻ + GaMe → Ga⁺ + CH3 + 2 e⁻", "ωB97M-V": 8.59, "PBE0-D3(BJ)": 8.64, "r²SCAN-D4": 8.66, "B2GP-PLYP-D3(BJ)": 8.58, "CCSD(T)": 8.64}, {"member": "e⁻ + GaMe(NH2) → Ga(NH2)⁺ + CH3 + 2 e⁻", "ωB97M-V": 9.56, "PBE0-D3(BJ)": 9.6, "r²SCAN-D4": 9.63, "B2GP-PLYP-D3(BJ)": 9.59, "CCSD(T)": 9.67}, {"member": "e⁻ + GaMe(NH2)2 → Ga(NH2)2⁺ + CH3 + 2 e⁻", "ωB97M-V": 9.95, "PBE0-D3(BJ)": 9.88, "r²SCAN-D4": 9.82, "B2GP-PLYP-D3(BJ)": 9.91, "CCSD(T)": 10.04}], "agreement": {"margin": 0.05, "all methods": {"on_each_member's_sign": {"agree": 3, "disagree": 0}, "on_each_pair's_order": {"agree": 3, "disagree": 0}}, "PBE0-D3(BJ) against ωB97M-V": {"on_each_member's_sign": {"agree": 3, "disagree": 0}, "on_each_pair's_order": {"agree": 3, "disagree": 0}, "mean_difference": 0.00667, "mean_absolute_difference_as_percent_of_the_mean_size": 0.6, "mean_absolute_difference_in_changes_between_members_as_percent_of_their_mean_size": 8.8}, "r²SCAN-D4 against ωB97M-V": {"on_each_member's_sign": {"agree": 3, "disagree": 0}, "on_each_pair's_order": {"agree": 3, "disagree": 0}, "mean_difference": 0.00333, "mean_absolute_difference_as_percent_of_the_mean_size": 1.0, "mean_absolute_difference_in_changes_between_members_as_percent_of_their_mean_size": 14.7}, "B2GP-PLYP-D3(BJ) against ωB97M-V": {"on_each_member's_sign": {"agree": 3, "disagree": 0}, "on_each_pair's_order": {"agree": 3, "disagree": 0}, "mean_difference": -0.00667, "mean_absolute_difference_as_percent_of_the_mean_size": 0.3, "mean_absolute_difference_in_changes_between_members_as_percent_of_their_mean_size": 5.1}, "CCSD(T) against ωB97M-V": {"on_each_member's_sign": {"agree": 3, "disagree": 0}, "on_each_pair's_order": {"agree": 3, "disagree": 0}, "mean_difference": 0.0833, "mean_absolute_difference_as_percent_of_the_mean_size": 0.9, "mean_absolute_difference_in_changes_between_members_as_percent_of_their_mean_size": 4.4}}}, {"quantity": "the threshold at 0 K of dissociative attachment, with the electron on what remains, in eV", "methods_and_checks": ["A threshold is the least energy that an electron has to bring for the parts at rest, with no barrier or resonance calculated, and a negative one means that the step gives out energy. Single points in PySCF, in a triple-zeta basis with diffuse functions (quadruple zeta for CCSD(T)), on ωB97X-D3(BJ) structures, with a shared spin–orbit shift and, unless the value is vertical, zero-point energy. A member may never have been made. Each ion has the lowest form that any start reached. Other isomers weren't searched for, and may lie lower. Thresholds of attachment aren't checked against measurements."], "members": [{"member": "e⁻ + GaMe → Ga⁻ + CH3", "note": "One determinant may give only part of the spin–orbit lowering of the free Ga⁻, so thresholds that produce it may be too high.", "ωB97M-V": 2.49, "PBE0-D3(BJ)": 2.27, "r²SCAN-D4": 2.07, "B2GP-PLYP-D3(BJ)": 2.46, "CCSD(T)": 2.41}, {"member": "e⁻ + GaMe(NH2)2 → Ga(NH2)2⁻ + CH3", "ωB97M-V": 1.91, "PBE0-D3(BJ)": 1.91, "r²SCAN-D4": 1.73, "B2GP-PLYP-D3(BJ)": 1.91, "CCSD(T)": 1.9}], "agreement": {"margin": 0.05, "all methods": {"on_each_member's_sign": {"agree": 2, "disagree": 0}, "on_each_pair's_order": {"agree": 1, "disagree": 0}}, "PBE0-D3(BJ) against ωB97M-V": {"on_each_member's_sign": {"agree": 2, "disagree": 0}, "on_each_pair's_order": {"agree": 1, "disagree": 0}, "mean_difference": -0.11, "mean_absolute_difference_as_percent_of_the_mean_size": 5.0, "mean_absolute_difference_in_changes_between_members_as_percent_of_their_mean_size": 37.9}, "r²SCAN-D4 against ωB97M-V": {"on_each_member's_sign": {"agree": 2, "disagree": 0}, "on_each_pair's_order": {"agree": 1, "disagree": 0}, "mean_difference": -0.3, "mean_absolute_difference_as_percent_of_the_mean_size": 13.6, "mean_absolute_difference_in_changes_between_members_as_percent_of_their_mean_size": 41.4}, "B2GP-PLYP-D3(BJ) against ωB97M-V": {"on_each_member's_sign": {"agree": 2, "disagree": 0}, "on_each_pair's_order": {"agree": 1, "disagree": 0}, "mean_difference": -0.015, "mean_absolute_difference_as_percent_of_the_mean_size": 0.7, "mean_absolute_difference_in_changes_between_members_as_percent_of_their_mean_size": 5.2}, "CCSD(T) against ωB97M-V": {"on_each_member's_sign": {"agree": 2, "disagree": 0}, "on_each_pair's_order": {"agree": 1, "disagree": 0}, "mean_difference": -0.045, "mean_absolute_difference_as_percent_of_the_mean_size": 2.0, "mean_absolute_difference_in_changes_between_members_as_percent_of_their_mean_size": 12.1}}}]}